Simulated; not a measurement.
{"formula": "Y2Pd3In5", "space_group": "Cmc2_1", "property": "Bader charges", "method": {"name": "r²SCAN, with Bader's analysis of the density", "program": "our DFT code", "known_error": "In our tests on over 100 crystals, our DFT code's and VASP's mean charges of an element differed by 0.01 e in the median, and by about 0.3 e at most, in perchlorates, where our DFT code's match a calculation with all the electrons."}, "notes": ["Sites are numbered by element in the order of the structure's list, and are given only where an element's atoms differ by 0.05 e or more.", "A Bader charge is not an oxidation state: in a salt it's usually smaller, and in an alloy it also counts how the atoms share the space.", "Our own script averages the atoms' charges, and gives any maximum of the density on a bond between two like atoms of a non-metal or metalloid to those atoms.", "Electrons between the atoms, as in an electride, count as an atom's unless the density has a maximum there."], "values": {"mean_charges_e": {"Y": 1.67, "Pd": -1.18, "In": 0.04}, "charges_of_unlike_sites_e": {"Y1": 1.7, "Y2": 1.64, "Pd1": -1.21, "Pd2": -1.05, "Pd3": -1.28, "In1": -0.05, "In2": 0.12, "In3": -0.05, "In4": 0.25, "In5": -0.08}, "mean_basin_volumes_Å3": {"Y": 16.7, "Pd": 23.4, "In": 22.3}}, "structure": {"cell": {"a": 4.51, "b": 26.491, "c": 7.195}, "sites": [["Y", "4a", 0, 0.0214, 0], ["Y", "4a", 0, 0.3253, 0.0742], ["Pd", "4a", 0, 0.1084, 0.7564], ["Pd", "4a", 0, 0.2732, 0.5842], ["Pd", "4a", 0, 0.4538, 0.7803], ["In", "4a", 0, 0.0983, 0.3702], ["In", "4a", 0, 0.2063, 0.8748], ["In", "4a", 0, 0.2087, 0.2869], ["In", "4a", 0, 0.3763, 0.5191], ["In", "4a", 0, 0.4476, 0.1699]], "relaxed_in": "r²SCAN", "starting_structure": "a calculated one from the Alexandria database"}, "ground_state": {"method": "r²SCAN", "program": "our DFT code", "energy_above_hull_meV_per_atom": 15, "magnetic_order": "none"}, "run_times": {"this_property": ["Our DFT code, r²SCAN single point with Bader charges (20 atoms, 288 k-points): 70 s on 16 vCPUs (Intel Xeon)."]}}